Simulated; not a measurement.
{"formula": "Mo2Ni3P", "space_group": "P6_3/mmc", "property": "magnetic ground state among collinear orders", "method": {"name": "r²SCAN", "program": "dft", "known_error": "On metals of V to Ni other than oxides and halides in our tests, it told rightly whether a magnet has a net moment or is an antiferromagnet in 82 of 96, made strong magnets' net moments 14% too large on average, and gave moments to 13 of 22 that have no magnetic order. Its competing phases and elements may have used any of our builds. Put on one zero, their energies agreed within 0.13 meV per atom in nine of ten, but about one magnetic run in fifty ended in another state."}, "notes": ["The moments are spins alone, and a site's is that within a sphere whose radius is about 0.4 of its atom's shortest bond.", "Moments that are too large can reverse the polarisation's sign, as they do in iron.", "In our tests r²SCAN made most magnetic metals' net moments too large, a few by over half. A weak moment can be several times too large, and even a large one may not be real."], "caution": "Some of these results are doubtful; see the notes after them.", "structure": {"cell": {"a": 4.722, "c": 7.342}, "sites": [["Mo", "4f", "1/3", "2/3", 0.0643], ["Ni", "6h", 0.832, 0.664, 0.25], ["P", "2a", 0, 0, 0]], "relaxed_in": "r²SCAN", "starting_structure": "a calculated one from the Materials Project"}, "values": {"magnetic_order": "ferromagnetic", "kind_of_order_is_decided_in_this_method": false, "net_moment_μB_per_formula_unit": 1.24, "magnetisation_T": 0.2, "site_moments_μB": {"Mo": 0.07, "Ni": 0.39}, "spin_polarisation_at_fermi_level_percent": -35, "list_of_orders": [{"order": "parallel spins", "energy_meV_per_magnetic_atom": 0}, {"order": "spins opposed in half of the Ni–Ni pairs at 3.92 Å and none at 4.09 Å", "energy_meV_per_magnetic_atom": 0.4}, {"order": "spins opposed in all of the Ni–Ni pairs at 3.92 Å and none at 4.09 Å", "energy_meV_per_magnetic_atom": 0.9}, {"order": "spins opposed in none of the Ni–Ni pairs at 3.92 Å and all at 4.09 Å (0.3 μB on only 2/3 of the Ni)", "energy_meV_per_magnetic_atom": 14.5}]}, "ground_state": {"method": "r²SCAN", "program": "dft", "energy_above_hull_meV_per_atom": 0}, "notes_on_the_results": {"notes": ["By their coarse meshes of k-points, the list's energies can be several meV off.", "The polarisation is averaged over about 0.1 eV, and is negative since it favours the minority spin.", "The magnetic order is undecided, since the lowest states are too close to rank with confidence. One of them has opposed spins and no net moment, and the values are for another. DFT often gives a metal weak moments that the real one lacks, so this one's may not be real.", "This is the lowest state found from 13 collinear starts. The list's distances and energies, per Ni, are from rougher runs with fewer k-points, on the structure relaxed from parallel spins. With the full k-points, and relaxed only where that promised a gain, the best other state lies 0.8 meV per Ni higher. The list leaves out the state without moments, which lies at +19.2."]}}